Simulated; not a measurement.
{"material": "amorphous SiO₂/largely crystalline HfO₂ with an oxide layer of 50% Ga and 50% Sc", "family": "dipole layers between amorphous silica and largely crystalline hafnia", "design": {"dopant": "Ga", "codopant": "Sc", "share": 50}, "added_cations_1e14_per_cm2": {"Ga": 3.63, "Sc": 3.63}, "method": "Learned potentials made this structure. NEP89 quenched the two films, and PET-MAD relaxed them, and then, with every mass set to 25 u, melted the middle of the stack at 5000 K, held it at 3200 K for 4.5 ps, cooled it to 1400 K in 9 ps and then to 100 K, and relaxed it. r²SCAN at 500 eV (PAW, Γ point, dipole correction) then relaxed it for up to 12 steps, towards 0.12 eV/Å. Atoms tagged 0 stayed where the potentials put them, and those tagged 2 moved as one body. The undoped stacks' and crystalline oxides' values were calculated beforehand in the DFT code, with the same PAW files. A threshold shift is the vacuum step of a blank, which is the same stack with a layer of HfO₂, less this stack's.", "check_against_measurements": "This method missed its check: for six elements, differences between mean shifts were 0.32 V off, where 0.25 was allowed and predicting no change gives 0.44. That supports a large change's direction, and not its size. The other quantities are unchecked. No measured shift was compared for Ga. Measured with Sc alone, in other stacks: −0.05 V for a whole film of its oxide, with fixed charge taken out (Adachi et al., ECS Transactions 11(4), 157, 2007).", "limits": "There is no silicon channel, gate metal or fixed charge, and the layer was put at the interface by hand. The potentials have no explicit long-range electrostatics. PET-MAD's energies favour large dipoles more than r²SCAN's do, so it probably exaggerates differences between layers. The slab's free faces can set its gap. The melt's height is fixed by an assumed volume for each oxide, which the added thickness mostly repeats.", "note": "This is one small glass. Its step scatters from glass to glass by 0.6 to 1.2 V, depending on the layer, so only the mean of many is a prediction. A state's shares are as the DFT code divides it among the atoms, and another division would give other shares.", "zero_of_the_shifts": "The blank only adds HfO₂ to HfO₂, which should shift nothing, yet its vacuum step lies 0.26 ± 0.05 V from that of the stack with no layer, for an unknown cause. So the zero of these shifts is unsure by about that much, and those from the blank were mostly more negative than the measured ones. This layer's mean shift is negative from the blank and positive from the stack with no layer, so the calculation doesn't show which way it moves a threshold.", "threshold_shift_of_all_cells_V": {"mean": -0.052, "standard_error": 0.061, "cells": 126, "mean_from_the_stack_with_no_layer": 0.207}, "r2SCAN": {"vacuum_step_hafnia_less_silica_eV": -1.357, "slab_gap_eV": 4.113, "highest_filled_state_shares": {"O": 0.92, "Si": 0.01, "Hf": 0.02, "Sc": 0.04, "Ga": 0.02}, "lowest_empty_state_shares": {"O": 0.45, "Si": 0.0, "Hf": 0.54, "Sc": 0.0, "Ga": 0.0}, "threshold_shift_V": 0.127, "largest_force_left_eV_per_angstrom": 0.087, "dopants": {"Ga": {"effective_coordination_number": 3.99, "oxygen_bond_angstrom": 1.872, "share_of_its_oxygens_on_Si": 0.27, "share_of_its_oxygens_on_Hf": 0.67}, "Sc": {"effective_coordination_number": 3.86, "oxygen_bond_angstrom": 2.033, "share_of_its_oxygens_on_Si": 0.31, "share_of_its_oxygens_on_Hf": 0.62}}, "Si_O_Si_bridges": 44, "oxygens_on_one_Si": 9, "O_O_bonds": 0}, "structure_from_the_learned_potentials": {"cell_angstrom": [10.5, 10.5, 29.0], "elements": "O Si O O Si Si O O O O O Si O Si O Si O O Si O O O O Si Si O Si O Si O Si O O O Si Si O O Si O O O Si O Si O Si Si Si O O O Si Si O O O Si O O O O O O O Si O O O O O O O O O Hf Hf O O O O O O O O Hf O O O O O O O Hf O O O O O O Hf Hf O O O O Hf O Hf Hf O O O Hf Hf O O O O Hf O O O Hf O Hf O O O Hf Hf Hf O Hf O Hf O Hf Hf Hf Hf O O Hf O Sc Ga Ga Ga O O O Sc O Sc Sc O O O O O O Ga O", "tags": "10000011001001100010110110111100101010111001000100110000111000100000101021221112222212211222121221111221111112211112122111212222222222111122111111111111111111111111", "positions_angstrom": [[8.325, 9.451, 9.806], [5.124, 1.172, 6.391], [5.323, 3.706, 8.729], [8.865, 1.651, 6.094], [7.66, 2.62, 6.613], [10.136, 1.412, 7.064], [8.186, 0.884, 12.846], [3.649, 0.39, 10.566], [8.237, 4.099, 6.361], [4.528, 6.225, 8.735], [1.987, 7.505, 12.271], [8.641, 9.618, 8.221], [7.549, 8.554, 5.37], [3.93, 4.011, 13.561], [3.059, 3.183, 12.379], [0.167, 6.698, 8.755], [8.772, 8.165, 7.519], [3.753, 8.69, 9.196], [2.773, 9.917, 9.597], [9.89, 0.076, 7.943], [9.689, 4.272, 10.249], [3.693, 2.967, 14.803], [0.75, 8.021, 7.959], [8.782, 7.538, 12.98], [0.831, 8.152, 11.37], [2.434, 0.303, 8.255], [7.122, 8.821, 10.706], [7.62, 7.951, 11.931], [2.208, 3.803, 11.138], [3.261, 4.466, 10.125], [5.025, 7.752, 8.78], [9.002, 6.321, 5.551], [5.941, 1.81, 10.456], [10.246, 2.674, 8.093], [9.395, 1.773, 12.237], [6.013, 2.256, 8.926], [10.105, 8.505, 12.405], [3.163, 4.462, 7.332], [10.299, 2.838, 9.723], [1.088, 4.728, 11.903], [6.109, 9.919, 11.368], [3.552, 1.296, 6.011], [1.809, 5.321, 7.03], [7.554, 0.181, 18.962], [9.44, 5.14, 6.579], [1.423, 5.681, 8.583], [2.34, 0.419, 6.645], [9.962, 4.691, 11.818], [8.935, 7.883, 5.911], [7.305, 10.165, 7.497], [1.492, 9.368, 10.458], [9.284, 3.401, 12.655], [4.047, 4.688, 8.724], [1.264, 8.144, 6.41], [5.156, 1.198, 8.029], [0.493, 4.634, 6.309], [6.242, 7.844, 9.799], [5.062, 0.696, 11.261], [9.488, 1.722, 10.602], [9.471, 5.82, 8.057], [0.996, 1.225, 6.24], [10.416, 8.448, 5.506], [9.361, 6.023, 12.457], [2.024, 6.709, 6.163], [6.22, 2.295, 5.901], [6.49, 9.203, 6.448], [7.465, 2.416, 8.217], [5.609, 8.139, 7.304], [0.06, 7.156, 10.284], [2.268, 9.375, 6.123], [1.346, 2.737, 10.25], [5.518, 10.246, 5.714], [4.556, 4.982, 23.58], [7.891, 6.432, 16.886], [7.04, 10.231, 21.813], [8.515, 3.231, 23.2], [10.16, 6.675, 19.516], [5.798, 8.441, 19.898], [0.775, 8.392, 19.99], [1.79, 3.228, 21.814], [4.558, 8.48, 23.577], [7.037, 3.232, 21.817], [9.763, 3.24, 21.612], [4.558, 1.481, 23.577], [8.762, 4.135, 15.681], [5.925, 4.982, 22.107], [4.516, 10.233, 21.62], [5.504, 4.188, 13.218], [6.275, 5.238, 18.959], [1.79, 6.728, 21.816], [2.116, 1.476, 23.627], [9.81, 1.483, 23.566], [5.458, 1.698, 20.077], [0.677, 4.978, 22.099], [8.625, 8.803, 14.239], [7.37, 8.482, 23.628], [2.115, 4.976, 23.629], [1.176, 1.749, 19.72], [3.42, 0.389, 19.336], [3.672, 2.902, 18.025], [10.017, 5.66, 16.439], [0.68, 8.477, 22.097], [4.512, 6.733, 21.622], [2.863, 8.055, 15.212], [0.571, 4.179, 17.294], [2.526, 9.128, 17.614], [7.496, 0.904, 16.964], [6.314, 1.402, 15.327], [6.633, 7.105, 18.617], [0.68, 1.477, 22.096], [7.371, 1.48, 23.627], [3.517, 0.57, 15.688], [10.466, 10.071, 17.968], [5.505, 10.361, 19.368], [4.676, 2.202, 16.349], [2.116, 8.479, 23.628], [0.576, 6.66, 15.073], [7.039, 6.731, 21.818], [1.793, 10.229, 21.811], [4.174, 9.216, 16.199], [0.873, 10.013, 14.972], [8.958, 0.997, 15.501], [9.809, 4.983, 23.573], [10.407, 3.414, 18.968], [9.81, 8.48, 23.568], [8.516, 6.729, 23.201], [4.51, 3.236, 21.622], [9.763, 6.732, 21.612], [7.368, 4.981, 23.63], [3.261, 3.227, 23.206], [8.516, 10.23, 23.198], [5.928, 1.48, 22.106], [9.766, 10.232, 21.612], [3.263, 10.227, 23.203], [8.456, 7.82, 19.305], [7.197, 7.962, 15.595], [5.575, 7.791, 17.041], [7.3, 4.212, 17.533], [3.262, 6.727, 23.206], [5.928, 8.482, 22.105], [3.486, 2.316, 19.804], [8.978, 2.446, 17.735], [0.737, 4.988, 19.983], [1.554, 10.049, 19.142], [4.882, 1.041, 12.809], [7.056, 4.624, 14.293], [8.858, 9.446, 18.541], [9.836, 2.57, 15.957], [9.749, 10.351, 14.158], [6.379, 2.473, 17.666], [0.981, 2.463, 15.337], [5.74, 9.139, 14.784], [1.107, 8.528, 16.246], [6.068, 4.353, 15.954], [6.433, 0.271, 13.691], [2.028, 1.306, 14.369], [9.039, 5.0, 18.68], [7.732, 6.601, 14.138], [0.132, 7.166, 17.627], [5.385, 0.074, 17.394], [0.184, 1.093, 12.988], [7.999, 9.314, 16.834], [2.159, 6.821, 13.946], [3.246, 5.412, 13.896]]}, "structure_after_r2SCAN": {"cell_angstrom": [10.5, 10.5, 29.0], "elements": "O Si O O Si Si O O O O O Si O Si O Si O O Si O O O O Si Si O Si O Si O Si O O O Si Si O O Si O O O Si O Si O Si Si Si O O O Si Si O O O Si O O O O O O O Si O O O O O O O O O Hf Hf O O O O O O O O Hf O O O O O O O Hf O O O O O O Hf Hf O O O O Hf O Hf Hf O O O Hf Hf O O O O Hf O O O Hf O Hf O O O Hf Hf Hf O Hf O Hf O Hf Hf Hf Hf O O Hf O Sc Ga Ga Ga O O O Sc O Sc Sc O O O O O O Ga O", "tags": "10000011001001100010110110111100101010111001000100110000111000100000101021221112222212211222121221111221111112211112122111212222222222111122111111111111111111111111", "positions_angstrom": [[8.359, 9.446, 9.801], [5.124, 1.172, 6.391], [5.323, 3.706, 8.729], [8.865, 1.651, 6.094], [7.66, 2.62, 6.613], [10.136, 1.412, 7.064], [8.385, 0.784, 12.772], [3.701, 0.388, 10.556], [8.237, 4.099, 6.361], [4.528, 6.225, 8.735], [2.183, 7.475, 12.12], [8.641, 9.618, 8.221], [7.549, 8.554, 5.37], [4.276, 3.966, 13.418], [3.292, 3.096, 12.322], [0.167, 6.698, 8.755], [8.772, 8.165, 7.519], [3.753, 8.69, 9.196], [2.809, 9.937, 9.585], [9.89, 0.076, 7.943], [9.848, 4.272, 10.244], [4.099, 2.997, 14.718], [0.75, 8.021, 7.959], [8.967, 7.517, 12.926], [0.972, 8.131, 11.306], [2.434, 0.303, 8.255], [7.179, 8.793, 10.702], [7.77, 7.954, 11.907], [2.331, 3.722, 11.159], [3.289, 4.484, 10.132], [5.025, 7.752, 8.78], [9.002, 6.321, 5.551], [5.961, 1.8, 10.457], [10.246, 2.674, 8.093], [9.548, 1.724, 12.183], [6.013, 2.256, 8.926], [10.285, 8.493, 12.362], [3.163, 4.462, 7.332], [10.408, 2.826, 9.706], [1.222, 4.596, 11.989], [6.19, 9.917, 11.361], [3.552, 1.296, 6.011], [1.809, 5.321, 7.03], [8.038, 0.174, 18.792], [9.44, 5.14, 6.579], [1.423, 5.681, 8.583], [2.34, 0.419, 6.645], [10.107, 4.637, 11.818], [8.935, 7.883, 5.911], [7.305, 10.165, 7.497], [1.53, 9.405, 10.432], [9.362, 3.36, 12.632], [4.047, 4.688, 8.724], [1.264, 8.144, 6.41], [5.156, 1.198, 8.029], [0.493, 4.634, 6.309], [6.241, 7.851, 9.814], [5.106, 0.672, 11.266], [9.568, 1.722, 10.551], [9.471, 5.82, 8.057], [0.996, 1.225, 6.24], [10.416, 8.448, 5.506], [9.539, 5.998, 12.396], [2.024, 6.709, 6.163], [6.22, 2.295, 5.901], [6.49, 9.203, 6.448], [7.465, 2.416, 8.217], [5.609, 8.139, 7.304], [0.116, 7.16, 10.275], [2.268, 9.375, 6.123], [1.456, 2.689, 10.233], [5.518, 10.246, 5.714], [5.241, 4.951, 23.374], [8.334, 6.395, 16.792], [7.726, 10.2, 21.607], [9.201, 3.2, 22.994], [10.74, 6.652, 19.323], [6.41, 8.43, 19.752], [1.395, 8.348, 19.793], [2.476, 3.197, 21.608], [5.244, 8.449, 23.371], [7.723, 3.201, 21.611], [10.448, 3.209, 21.406], [5.244, 1.45, 23.371], [9.22, 4.111, 15.541], [6.611, 4.951, 21.901], [5.201, 10.202, 21.414], [5.851, 4.085, 13.056], [6.833, 5.177, 18.88], [2.476, 6.697, 21.61], [2.801, 1.445, 23.421], [10.496, 1.452, 23.36], [6.028, 1.651, 19.876], [1.362, 4.948, 21.893], [8.915, 8.75, 14.191], [8.055, 8.451, 23.422], [2.8, 4.945, 23.423], [1.702, 1.715, 19.564], [3.939, 0.359, 19.189], [4.177, 2.886, 17.9], [10.484, 5.62, 16.273], [1.366, 8.446, 21.891], [5.197, 6.702, 21.416], [3.271, 8.018, 15.047], [1.063, 4.15, 17.09], [2.96, 9.132, 17.436], [7.938, 0.874, 16.795], [6.728, 1.373, 15.153], [7.167, 7.043, 18.502], [1.366, 1.446, 21.89], [8.056, 1.449, 23.421], [3.927, 0.541, 15.55], [10.938, 10.03, 17.809], [5.995, 10.311, 19.198], [5.111, 2.162, 16.197], [2.801, 8.448, 23.422], [0.957, 6.631, 14.874], [7.725, 6.7, 21.612], [2.478, 10.198, 21.605], [4.573, 9.175, 16.087], [1.271, 9.953, 14.735], [9.4, 0.96, 15.366], [10.494, 4.952, 23.367], [10.941, 3.404, 18.797], [10.496, 8.449, 23.362], [9.202, 6.698, 22.995], [5.196, 3.206, 21.416], [10.449, 6.701, 21.406], [8.054, 4.95, 23.424], [3.946, 3.196, 23.0], [9.202, 10.199, 22.992], [6.613, 1.45, 21.9], [10.452, 10.201, 21.406], [3.948, 10.196, 22.998], [9.018, 7.776, 19.152], [7.53, 7.898, 15.529], [5.982, 7.757, 16.996], [7.801, 4.168, 17.371], [3.948, 6.696, 23.0], [6.614, 8.451, 21.899], [4.066, 2.289, 19.665], [9.466, 2.439, 17.586], [1.342, 4.959, 19.773], [2.041, 10.064, 18.968], [4.924, 0.94, 12.83], [7.458, 4.513, 14.091], [9.324, 9.42, 18.386], [10.301, 2.53, 15.805], [10.095, 10.272, 14.006], [6.852, 2.449, 17.478], [1.418, 2.398, 15.129], [6.089, 9.065, 14.67], [1.525, 8.52, 16.073], [6.559, 4.341, 15.8], [6.625, 0.191, 13.568], [2.479, 1.232, 14.181], [9.589, 4.98, 18.538], [7.959, 6.556, 14.054], [0.64, 7.134, 17.426], [5.829, 0.051, 17.221], [0.396, 1.091, 12.837], [8.411, 9.256, 16.72], [2.529, 6.806, 13.776], [3.621, 5.404, 13.633]]}, "run_times": ["melt and quench of 2 cells with the learned potential PET-MAD, 64 runs (164 atoms): 2,582 to 6,351 s each on 4 vCPUs (AMD EPYC, Intel Xeon).", "r²SCAN relaxation, 127 runs (164 atoms): 113 to 1,102 s each on 16 vCPUs (AMD EPYC, Intel Xeon).", "HSE06 single point, 4 runs (164 atoms): 692 to 893 s each on 16 vCPUs (AMD EPYC, Intel Xeon)."]}